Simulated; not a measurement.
{"formula": "Mg6CoTe2", "space_group": "P-62m", "property": "Bader charges", "method": {"name": "r²SCAN, with Bader's analysis of the density", "program": "our DFT code", "known_error": "In our tests on over 100 crystals, our DFT code's and VASP's mean charges of an element differed by 0.01 e in the median, and by about 0.3 e at most, in perchlorates, where our DFT code's match a calculation with all the electrons."}, "notes": ["A Bader charge is not an oxidation state: in a salt it's usually smaller, and in an alloy it also counts how the atoms share the space.", "Our own script averages the atoms' charges, and gives any maximum of the density on a bond between two like atoms of a non-metal or metalloid to those atoms.", "The values leave out spin–orbit coupling.", "The remaining notes are on the crystal's structure and ground state.", "The ground state leaves out spin–orbit coupling, which may narrow or close its gap.", "r²SCAN can choose the wrong magnetic order, or give one to a crystal that really has none.", "r²SCAN puts the magnetic metals Cr, Fe and Co too low in energy beside many of their compounds, so this crystal's energy above the hull may be too high."], "caution": "The crystal's structure or ground state is in some doubt; see the notes after the results.", "structure": {"cell": {"a": 7.558, "c": 4.05}, "sites": [["Mg", "3f", 0.3457, 0, 0], ["Mg", "3g", 0.7755, 0, 0.5], ["Co", "1a", 0, 0, 0], ["Te", "2d", "1/3", "2/3", 0.5]], "relaxed_in": "r²SCAN", "starting_structure": "a calculated one from the Alexandria database"}, "values": {"mean_charges_e": {"Mg": 1.46, "Co": -4.9, "Te": -1.93}, "mean_basin_volumes_Å3": {"Mg": 8.0, "Co": 54.1, "Te": 49.2}}, "ground_state": {"method": "r²SCAN", "program": "our DFT code", "energy_above_hull_meV_per_atom": 164, "magnetic_order": "antiferromagnetic"}, "notes_on_the_results": {"notes": ["The remaining notes are on the crystal's structure and ground state.", "Calculated moments can open a gap as narrow as this crystal's in one that is really a metal, as r²SCAN's do in TaSe₂, though a real gap may also be wider."]}, "run_times": {"this_property": ["Our DFT code, r²SCAN single point with Bader charges (18 atoms, 294 k-points, spin-polarised): 55 s on 16 vCPUs (AMD EPYC)."]}}